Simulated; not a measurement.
{"formula": "HfGa3Al2", "space_group": "Cmmm", "property": "electric field gradients and quadrupole couplings", "method": {"name": "r²SCAN", "program": "dft", "known_error": "In our tests on 74 crystals, 83 quadrupole couplings of various elements lay typically 10% from the measured ones, and within 25% four times in five, though small ones can be far off."}, "notes": ["The gradients are for atoms at rest. Vzz is the tensor's principal value of largest size. A coupling is the size of eQVzz/h, for the isotope's tabulated quadrupole moment Q (Stone, IAEA, INDC(NDS)-0833, 2021). A site's number counts its element's sites in the structure's order.", "Spin–orbit coupling is left out, which can move the gradients at and beside Hf. In our tests it moved some heavy elements' by next to nothing, and Bi's in Bi₂Se₃ by over half."], "caution": "Some of these results are doubtful; see the notes after them.", "values": {"sites": {"Hf": {"Vzz_1e21_V_per_m2": 2.49, "asymmetry": 0.22, "isotope": "177Hf", "quadrupole_coupling_size_MHz": 203, "highest_NQR_line_MHz": 43.2}, "Ga1": {"Vzz_1e21_V_per_m2": 10.4, "asymmetry": 0.28, "isotope": "69Ga", "quadrupole_coupling_size_MHz": 43.1, "highest_NQR_line_MHz": 21.9}, "Ga2": {"Vzz_1e21_V_per_m2": -3.15, "asymmetry": 0.83, "isotope": "69Ga", "quadrupole_coupling_size_MHz": 13.0, "highest_NQR_line_MHz": 7.22}, "Al": {"Vzz_1e21_V_per_m2": 1.06, "asymmetry": 0.67, "Vzz_axis": "along c", "isotope": "27Al", "quadrupole_coupling_size_MHz": 3.74, "highest_NQR_line_MHz": 1.05}}}, "structure": {"cell": {"a": 3.981, "b": 13, "c": 3.877}, "sites": [["Hf", "2a", 0, 0, 0], ["Ga", "2c", 0.5, 0, 0.5], ["Ga", "4j", 0, 0.1712, 0.5], ["Al", "4i", 0, 0.3339, 0]], "relaxed_in": "r²SCAN", "starting_structure": "a calculated one from the Alexandria database"}, "ground_state": {"method": "r²SCAN", "program": "dft", "energy_above_hull_meV_per_atom": 125, "magnetic_order": "none"}, "notes_on_the_results": {"notes": ["By Löwdin's projections, Al's p orbital along the axis of Vzz holds 0.59 electrons, and the two across it 0.66 each on average. These counts move charge from anions to cations, so they compare only between sites with like neighbours, and to about 0.03 electron. In our tests an imbalance of under 0.2 electron followed the gradient poorly.", "At Hf, Ga1 and Ga2, a coarser mesh of k-points may change the gradient by up to a quarter, or by 0.04 × 10²¹ V/m² where it is small.", "Where the asymmetry is near 1, Vzz's sign and axis say little."]}, "run_times": {"this_property": ["r²SCAN single point with electric field gradients (6 atoms, 4,200 k-points): 22 s on 16 vCPUs (Intel Xeon).", "r²SCAN single point with electric field gradients (6 atoms, 1,944 k-points): 22 s on 4 vCPUs (AMD EPYC).", "r²SCAN single point (6 atoms, 972 k-points): 26 s on 4 vCPUs (Intel Xeon).", "Together these used 9.1 vCPU-minutes."]}}